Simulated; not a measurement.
{"formula": "AgGaTe2", "space_group": "P2_1/c", "property": "infrared spectrum", "method": {"name": "r²SCAN+rVV10, from the harmonic vibrations at Γ and the Born charges, with the response to a field in r²SCAN", "program": "dft", "known_error": "In our tests of r²SCAN on 200 measured infrared and Raman lines of 41 crystals, half of the frequencies were within 1.6% and nine in ten within 7%, soft ones worst, but no intensity was compared with a measurement."}, "notes": ["By symmetry, the optical modes are 12Ag + 12Bg, seen in Raman spectra alone; and 11Au + 10Bu, seen in infrared spectra alone.", "Only a few kinds of bond are examined in naming a mode's motion, so it may also stretch others.", "The lines are at their harmonic, transverse frequencies. Stability away from Γ wasn't calculated. Intensities are areas, averaged over directions and for a mole of the formula as it's written. A relative one has the largest as 100, and is null where symmetry forbids the line. Brackets give the direction of the field that is absorbed. Only the main shares of the kinetic energy are given.", "The values leave out spin–orbit coupling.", "The remaining notes are on the crystal's structure and ground state.", "r²SCAN+rVV10 puts Cu's and Ag's filled d levels too high, so such a compound's gap is typically 0.6 to 1.1 eV too narrow, and can close."], "structure": {"cell": {"a": 8.365, "b": 8.196, "c": 7.517, "beta": 114.28}, "sites": [["Ag", "4e", 0.1181, 0.1088, 0.4298], ["Ga", "4e", 0.336, 0.6303, 0.5051], ["Te", "4e", 0.1596, 0.6601, 0.7262], ["Te", "4e", 0.3204, 0.1494, 0.8279]], "relaxed_in": "r²SCAN+rVV10", "starting_structure": "a calculated one from the Open Quantum Materials Database"}, "values": {"infrared_active_lines": 21, "strongest_line_cm-1": 221, "its_intensity_km_per_mol": 155, "total_intensity_km_per_mol": 465, "highest_polar_longitudinal_frequency_cm-1": 235, "lines": [{"frequency_cm-1": 28, "symmetry": "Au (∥ b)", "relative_intensity": 0, "raman_active": false, "kinetic_energy": "Ag 73%, Te 25%"}, {"frequency_cm-1": 31, "symmetry": "Ag", "relative_intensity": null, "raman_active": true, "kinetic_energy": "Te 47%, Ag 45%"}, {"frequency_cm-1": 32, "symmetry": "Bg", "relative_intensity": null, "raman_active": true, "kinetic_energy": "Ag 58%, Te 42%"}, {"frequency_cm-1": 36, "symmetry": "Ag", "relative_intensity": null, "raman_active": true, "kinetic_energy": "Ag 53%, Te 44%"}, {"frequency_cm-1": 39, "symmetry": "Bu (⊥ b)", "relative_intensity": 2, "raman_active": false, "kinetic_energy": "Ag 52%, Te 37%"}, {"frequency_cm-1": 42, "symmetry": "Au (∥ b)", "relative_intensity": 0, "raman_active": false, "kinetic_energy": "Te 49%, Ag 30%, Ga 21%"}, {"frequency_cm-1": 46, "symmetry": "Bg", "relative_intensity": null, "raman_active": true, "kinetic_energy": "Te 56%, Ga 25%, Ag 19%"}, {"frequency_cm-1": 53, "symmetry": "Ag", "relative_intensity": null, "raman_active": true, "kinetic_energy": "Te 46%, Ag 34%, Ga 20%"}, {"frequency_cm-1": 55, "symmetry": "Au (∥ b)", "relative_intensity": 0, "raman_active": false, "kinetic_energy": "Te 45%, Ag 42%"}, {"frequency_cm-1": 55, "symmetry": "Bu (⊥ b)", "relative_intensity": 0, "raman_active": false, "kinetic_energy": "Te 48%, Ga 30%, Ag 22%"}, {"frequency_cm-1": 57, "symmetry": "Ag", "relative_intensity": null, "raman_active": true, "kinetic_energy": "Te 48%, Ag 26%, Ga 26%"}, {"frequency_cm-1": 64, "symmetry": "Bg", "relative_intensity": null, "raman_active": true, "kinetic_energy": "Ag 60%, Te 29%"}, {"frequency_cm-1": 64, "symmetry": "Ag", "relative_intensity": null, "raman_active": true, "kinetic_energy": "Te 47%, Ag 29%, Ga 24%"}, {"frequency_cm-1": 70, "symmetry": "Bg", "relative_intensity": null, "raman_active": true, "kinetic_energy": "Ag 41%, Te 40%, Ga 19%"}, {"frequency_cm-1": 74, "symmetry": "Au (∥ b)", "relative_intensity": 2, "raman_active": false, "kinetic_energy": "Te 51%, Ag 30%, Ga 19%"}, {"frequency_cm-1": 83, "symmetry": "Bu (⊥ b)", "relative_intensity": 10, "raman_active": false, "kinetic_energy": "Ag 61%, Te 33%", "motion": "stretches Ag–Te"}, {"frequency_cm-1": 93, "symmetry": "Bu (⊥ b)", "relative_intensity": 0, "raman_active": false, "kinetic_energy": "Ag 54%, Te 37%", "motion": "stretches Ag–Te"}, {"frequency_cm-1": 94, "symmetry": "Bg", "relative_intensity": null, "raman_active": true, "kinetic_energy": "Te 59%, Ag 23%, Ga 18%"}, {"frequency_cm-1": 94, "symmetry": "Ag", "relative_intensity": null, "raman_active": true, "kinetic_energy": "Te 65%, Ag 23%", "motion": "stretches Ag–Te"}, {"frequency_cm-1": 102, "symmetry": "Bg", "relative_intensity": null, "raman_active": true, "kinetic_energy": "Ag 48%, Te 47%", "motion": "stretches Ag–Te"}, {"frequency_cm-1": 103, "symmetry": "Au (∥ b)", "relative_intensity": 2, "raman_active": false, "kinetic_energy": "Te 55%, Ag 35%", "motion": "stretches Ag–Te"}, {"frequency_cm-1": 107, "symmetry": "Bu (⊥ b)", "relative_intensity": 0, "raman_active": false, "kinetic_energy": "Te 89%", "motion": "stretches Ag–Te"}, {"frequency_cm-1": 117, "symmetry": "Bg", "relative_intensity": null, "raman_active": true, "kinetic_energy": "Te 92%", "motion": "stretches Ag–Te"}, {"frequency_cm-1": 119, "symmetry": "Ag", "relative_intensity": null, "raman_active": true, "kinetic_energy": "Te 53%, Ag 46%", "motion": "stretches Ag–Te"}, {"frequency_cm-1": 124, "symmetry": "Bu (⊥ b)", "relative_intensity": 7, "raman_active": false, "kinetic_energy": "Te 71%, Ag 27%", "motion": "stretches Ag–Te"}, {"frequency_cm-1": 127, "symmetry": "Au (∥ b)", "relative_intensity": 0, "raman_active": false, "kinetic_energy": "Te 73%, Ag 24%", "motion": "stretches Ag–Te"}, {"frequency_cm-1": 135, "symmetry": "Au (∥ b)", "relative_intensity": 4, "raman_active": false, "kinetic_energy": "Te 77%, Ag 22%", "motion": "stretches Ag–Te"}, {"frequency_cm-1": 136, "symmetry": "Bg", "relative_intensity": null, "raman_active": true, "kinetic_energy": "Te 51%, Ag 37%", "motion": "stretches Ag–Te"}, {"frequency_cm-1": 136, "symmetry": "Ag", "relative_intensity": null, "raman_active": true, "kinetic_energy": "Te 60%, Ag 37%", "motion": "stretches Ag–Te"}, {"frequency_cm-1": 140, "symmetry": "Au (∥ b)", "relative_intensity": 5, "raman_active": false, "kinetic_energy": "Te 73%, Ag 19%", "motion": "stretches Ag–Te"}, {"frequency_cm-1": 142, "symmetry": "Bu (⊥ b)", "relative_intensity": 6, "raman_active": false, "kinetic_energy": "Te 74%, Ag 25%", "motion": "stretches Ag–Te"}, {"frequency_cm-1": 149, "symmetry": "Ag", "relative_intensity": null, "raman_active": true, "kinetic_energy": "Te 89%"}, {"frequency_cm-1": 154, "symmetry": "Bg", "relative_intensity": null, "raman_active": true, "kinetic_energy": "Te 91%"}, {"frequency_cm-1": 175, "symmetry": "Ag", "relative_intensity": null, "raman_active": true, "kinetic_energy": "Ga 60%, Te 39%", "motion": "stretches Ga–Te"}, {"frequency_cm-1": 179, "symmetry": "Bg", "relative_intensity": null, "raman_active": true, "kinetic_energy": "Ga 67%, Te 33%", "motion": "stretches Ga–Te"}, {"frequency_cm-1": 180, "symmetry": "Bu (⊥ b)", "relative_intensity": 58, "raman_active": false, "kinetic_energy": "Ga 59%, Te 40%", "motion": "stretches Ga–Te"}, {"frequency_cm-1": 188, "symmetry": "Ag", "relative_intensity": null, "raman_active": true, "kinetic_energy": "Ga 61%, Te 39%", "motion": "stretches Ga–Te"}, {"frequency_cm-1": 190, "symmetry": "Au (∥ b)", "relative_intensity": 24, "raman_active": false, "kinetic_energy": "Ga 69%, Te 31%", "motion": "stretches Ga–Te"}, {"frequency_cm-1": 195, "symmetry": "Bg", "relative_intensity": null, "raman_active": true, "kinetic_energy": "Ga 68%, Te 32%", "motion": "stretches Ga–Te"}, {"frequency_cm-1": 206, "symmetry": "Au (∥ b)", "relative_intensity": 36, "raman_active": false, "kinetic_energy": "Ga 69%, Te 31%", "motion": "stretches Ga–Te"}, {"frequency_cm-1": 212, "symmetry": "Bu (⊥ b)", "relative_intensity": 38, "raman_active": false, "kinetic_energy": "Ga 72%, Te 28%", "motion": "stretches Ga–Te"}, {"frequency_cm-1": 215, "symmetry": "Au (∥ b)", "relative_intensity": 3, "raman_active": false, "kinetic_energy": "Ga 68%, Te 32%", "motion": "stretches Ga–Te"}, {"frequency_cm-1": 221, "symmetry": "Bu (⊥ b)", "relative_intensity": 100, "raman_active": false, "kinetic_energy": "Ga 75%, Te 25%", "motion": "stretches Ga–Te"}, {"frequency_cm-1": 223, "symmetry": "Bg", "relative_intensity": null, "raman_active": true, "kinetic_energy": "Ga 71%, Te 29%", "motion": "stretches Ga–Te"}, {"frequency_cm-1": 228, "symmetry": "Ag", "relative_intensity": null, "raman_active": true, "kinetic_energy": "Ga 78%, Te 22%", "motion": "stretches Ga–Te"}]}, "ground_state": {"method": "r²SCAN+rVV10", "program": "dft", "energy_above_hull_meV_per_atom": 44, "magnetic_order": "none"}, "notes_on_the_results": {"notes": ["The Born charges, as means over directions and each element's atoms, are 1.15 for Ag, 2.40 for Ga and −1.77 for Te. A line's dipole needn't follow from the mean Born charges, since their principal values run from 1.51 to 3.34 for Ga and from −2.62 to −0.96 for Te.", "The remaining notes are on the crystal's structure and ground state.", "The crystal lies 44 meV per atom above another structure of this formula, a measured one (COD 1509354) in space group I-42d."]}, "run_times": {"this_property": ["r²SCAN+rVV10 finite-difference Γ-point phonons with their ground state (16 atoms, 48 k-points): 7.3 min on 16 vCPUs (Intel Xeon).", "r²SCAN DFPT permittivity and Born charges with their ground state (16 atoms, 48 k-points, further k-points of its own for the field's response): 4.2 min on 16 vCPUs (Intel Xeon).", "Together these used 3.1 vCPU-hours."]}}